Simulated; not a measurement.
{"formula": "NbCoIr", "space_group": "P6_3/mmc", "property": "magnetic ground state among collinear orders", "method": {"name": "r²SCAN", "program": "dft", "known_error": "On metals of V to Ni other than oxides and halides in our tests, it told rightly whether a magnet has a net moment or is an antiferromagnet in 82 of 96, made strong magnets' net moments 14% too large on average, and gave moments to 13 of 22 that have no magnetic order. Its competing phases and elements may have used any of our builds. Put on one zero, their energies agreed within 0.13 meV per atom in nine of ten, but about one magnetic run in fifty ended in another state."}, "notes": ["The moments are spins alone, and a site's is that within a sphere whose radius is about 0.4 of its atom's shortest bond.", "The values with spin–orbit coupling rest on a further run, with no atom moved and the spins started along c. All the others leave it out.", "r²SCAN puts the magnetic metals Cr, Fe and Co too low in energy beside many of their compounds, so one that has been made can seem unstable, most of all where that element is among its competing phases.", "Plain r²SCAN's moments in the antiferromagnetic metals that we tested were about right where the measured ones are large, but 1 to 2 μB too high where those are about 2 μB or less. Plain r²SCAN also gives moments, small or large, to many metals that have no magnetic order."], "caution": "Some of these results are doubtful; see the notes after them.", "structure": {"cell": {"a": 4.245, "c": 5.36}, "sites": [["Nb", "2c", "1/3", "2/3", 0.25], ["Co", "2d", "1/3", "2/3", 0.75], ["Ir", "2a", 0, 0, 0]], "relaxed_in": "r²SCAN", "starting_structure": "a calculated one from the Open Quantum Materials Database"}, "values": {"magnetic_order": "antiferromagnetic", "kind_of_order_is_decided_in_this_method": true, "net_moment_μB_per_formula_unit": 0.0, "site_moments_μB": {"Nb": [0.18, -0.18], "Co": [1.09, -1.09]}, "with_spin_orbit": {"sizes_of_spin_moments_μB": {"Nb": 0.18, "Co": 1.09}}, "without_it_on_the_same_k_points": {"sizes_of_spin_moments_μB": {"Nb": 0.17, "Co": 1.07}}, "list_of_orders": [{"order": "the ground state's order (spins opposed in all of the Co–Co pairs at 3.63 Å and none at 4.25 Å)", "energy_meV_per_magnetic_atom": -15.0}, {"order": "parallel spins", "energy_meV_per_magnetic_atom": 0}, {"order": "spins opposed in 2/3 of the Co–Co pairs at 3.63 Å and 2/3 at 4.25 Å", "energy_meV_per_magnetic_atom": 4.1}, {"order": "spins opposed in half of the Co–Co pairs at 3.63 Å and none at 4.25 Å", "energy_meV_per_magnetic_atom": 4.5}]}, "ground_state": {"method": "r²SCAN", "program": "dft", "energy_above_hull_meV_per_atom": 21}, "notes_on_the_results": {"notes": ["By their coarse meshes of k-points, the list's energies can be several meV off.", "Spins are opposed in all of the Co–Co pairs at 3.63 Å and in none at 4.25 Å. The spins form alternating (001) layers, 2.7 Å apart.", "This is the lowest state found from seven collinear starts. The list's distances and energies, per Co, are from rougher runs with fewer k-points, on the structure relaxed from parallel spins. With the full k-points, and relaxed only where that promised a gain, this state lies 15.8 meV per Co below parallel spins. Relaxing this order promised next to no gain, so its structure is the one to which the parallel start relaxed. The list leaves out further states, from +26 up."]}}